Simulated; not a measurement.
{"material": "amorphous As₃₂Se₄₃Te₂₅", "family": "selector and phase-change alloys", "design": {"base": "Se", "second": "Te", "second_percent": 25, "third": "As", "third_percent": 32, "fourth": null, "fourth_percent": 0}, "nominal_atomic_percent": {"As": 32.0, "Se": 43.0, "Te": 25.0}, "method": "A learned potential (a NEP) cooled 6 melts of about 100 atoms (starting temperature 1200 K) at 0.7 K/ps, under 0.3 GPa, and another, PET-MAD, annealed them. r²SCAN+rVV10 then relaxed each glass's atoms and volume at 0 K. The melts were cooled under a load, which was chosen to bring six trial glasses near their measured densities. So fast a quench leaves more disorder than a real glass has, and the composition may really crystallise or unmix. VASP then calculated the cells in r²SCAN+rVV10 at one k-point, without spin. A cell counts as relaxed if no force is over 0.15 eV/Å. A learned potential proposes how the ions follow a strain or a field, and directions in which it slides are pinned. That can leave one cell's modulus a fifth too high. The moduli are Voigt's averages, an upper bound. Neighbours are counted within 0.4 Å of the sum of their covalent radii but not across four-membered rings, and their means are over the atoms. The mean bond length averages each kind of bond's median. The formation energy is from the elements' crystals and molecules, whose runs had their own cutoff and k-meshes, with no correction. The electrons' responses are plain r²SCAN's. The spectrum is of independent electrons on a finer mesh, with the empty bands raised by HSE06's shift. Tauc's line is fitted where α is 100,000 to 400,000 per cm. The index is at 1550 nm, from that spectrum alone. The index leaves out the defects' absorption, below the Tauc gap or under 0.25 eV in r²SCAN. A nearly gapless cell's index can be a fifth from the others'.", "check_against_measurements": {"summary": "Against measurements on chalcogenide films and glasses, this method's mean error, and its root-mean-square error in a change, were: density 3% low and 4% (32 cases, and 1 with no value); Young's modulus 14% low and 20% (32 cases); index 7% high and 11% (18 cases); dielectric constant κ 4% high and 24% (8 cases, and 2 with no value); Tauc gap 22% low and 29% (27 cases). Over amorphous materials of all sorts, they were 1% high and 2% for 50 bond lengths, and 1% high and 13% for 53 coordination numbers. Between like materials the Tauc gap did no better than predicting no change. There were too few cases to judge dielectric constant κ. No formation energy or thermal conductivity was compared.", "properties": {"density": {"bar": "met", "least_change_taken_as_resolved": "10%"}, "Young's modulus": {"bar": "missed, with an error in a change of 20%, against a bar of 13% and 44% for predicting no change", "least_change_taken_as_resolved": "22%"}, "refractive index": {"bar": "missed, with an error in a change of 11%, against a bar of 3.5% and 22% for predicting no change", "least_change_taken_as_resolved": "13%"}, "mean bond length": {"bar": "missed, with an error in a change of 2.7% among films, against a bar of 2% and 22% for predicting no change", "least_change_taken_as_resolved": "4%"}, "mean coordination number": {"bar": "missed, with an error in a change of 13% (15% among films), against a bar of 10% and 69% for predicting no change", "least_change_taken_as_resolved": "17%"}}, "failed": {"Tauc gap, between like materials": "an error in a change of 29%, against a bar of 9% and 24% for predicting no change"}}, "remarks": ["Tauc's line is fitted to the cells' mean r²SCAN spectrum of independent electrons, raised by that much, where α is 100,000 to 400,000 cm⁻¹."], "density_g_per_cm3": {"mean": 4.835, "standard_error": 0.02, "cells": 6}, "youngs_modulus_gpa": {"mean": 16.536, "standard_error": 0.772, "cells": 5}, "refractive_index": {"mean": 3.352, "standard_error": 0.066, "cells": 4}, "static_dielectric_constant": {"mean": 21.091, "standard_error": 4.02, "cells": 2}, "tauc_gap_ev": {"mean": 1.097, "standard_error": 0.028, "cells": 4}, "mean_coordination": {"mean": 2.353, "standard_error": 0.01, "cells": 6}, "mean_bond_length_angstrom": {"mean": 2.518, "standard_error": 0.004, "cells": 6}, "formation_energy_ev_per_atom": {"mean": 0.017, "standard_error": 0.001, "cells": 6}, "reuss_lower_bound_on_youngs_modulus_gpa": 15.0, "neighbours": {"As": {"As": {"number": 0.25, "median_distance_angstrom": 2.518}, "Se": {"number": 2.214, "median_distance_angstrom": 2.425}, "Te": {"number": 0.536, "median_distance_angstrom": 2.664}}, "Se": {"As": {"number": 1.647, "median_distance_angstrom": 2.425}, "Se": {"number": 0.031, "median_distance_angstrom": 2.392}, "Te": {"number": 0.322, "median_distance_angstrom": 2.589}}, "Te": {"As": {"number": 0.687, "median_distance_angstrom": 2.664}, "Se": {"number": 0.553, "median_distance_angstrom": 2.589}, "Te": {"number": 0.893, "median_distance_angstrom": 2.804}}}, "spectrum": {"note": "Near and below the gap it includes the defect states that so fast a quench leaves.", "photon_energy_ev": [0.1, 0.6, 1.1, 1.6, 2.1, 2.6, 3.1, 3.6, 4.1], "epsilon_2": [0.0, 4.455, 0.956, 3.285, 7.768, 10.761, 11.89, 11.673, 10.941]}, "notes_on_the_results": {"remarks": ["Cell 1 gave no response to a field. Its gap in r²SCAN is under 0.25 eV, which is too narrow for a finite field.", "Cell 1 gave no elastic constants. They came out unstable, which this method's noise can cause.", "Cell 3 gave no response to a field. Its gap in r²SCAN is under 0.25 eV, which is too narrow for a finite field.", "HSE06's highest filled and lowest empty levels at Γ, which may be a defect's, lie 0.24, 1.07, 0.26, 1.23 eV apart in the cells. It puts the six levels on each side of the gap 0.40 eV further apart, on average, than r²SCAN does.", "The cells' own indices are 3.268, 3.543, 3.290, 3.300, and those cells' mean density is 4.855 g/cm³."]}, "run_times": ["melt and quench on a learned NEP in LAMMPS, and an anneal on PET-MAD-S 1.6, 6 runs (100 atoms): 900 to 1,606 s each on 4 vCPUs (AMD EPYC).", "r²SCAN+rVV10 relaxation in VASP, 6 runs (100 atoms): 725 to 2,172 s each on 16 vCPUs (AMD EPYC, Intel Xeon).", "r²SCAN response to a field in VASP, with no result, 2 runs: 65 to 121 s each on 16 vCPUs (AMD EPYC, Intel Xeon).", "r²SCAN+rVV10 elastic constants in VASP, with no result: 863 s on 16 vCPUs (Intel Xeon).", "HSE06 levels in VASP, 4 runs (100 atoms): 181 to 607 s each on 16 vCPUs (AMD EPYC, Intel Xeon).", "r²SCAN optical spectrum in VASP, 4 runs (100 atoms): 462 to 803 s each on 16 vCPUs (AMD EPYC).", "r²SCAN response to a field in VASP, 2 runs (100 atoms): 1,905 to 2,498 s each on 16 vCPUs (AMD EPYC).", "r²SCAN+rVV10 force constants in VASP, 2 runs (100 atoms): 461 to 490 s each on 16 vCPUs (AMD EPYC).", "r²SCAN+rVV10 elastic constants in VASP, 5 runs (100 atoms): 676 to 1,705 s each on 16 vCPUs (AMD EPYC)."]}